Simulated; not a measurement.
{"formula": "Ba8AgGe2", "space_group": "C2/m", "property": "Bader charges", "method": {"name": "r²SCAN, with Bader's analysis of the density", "program": "our DFT code", "known_error": "In our tests on over 100 crystals, our DFT code's and VASP's mean charges of an element differed by 0.01 e in the median, and by about 0.3 e at most, in perchlorates, where our DFT code's match a calculation with all the electrons."}, "notes": ["Sites are numbered by element in the order of the structure's list, and are given only where an element's atoms differ by 0.05 e or more.", "A Bader charge is not an oxidation state: in a salt it's usually smaller, and in an alloy it also counts how the atoms share the space.", "Our own script averages the atoms' charges, and gives any maximum of the density on a bond between two like atoms of a non-metal or metalloid to those atoms.", "The remaining notes are on the crystal's structure and ground state.", "r²SCAN can give a metal moments that are too large, or that the real one lacks, and can choose the wrong order."], "caution": "Some of these results are doubtful; see the notes after them.", "structure": {"cell": {"a": 23.054, "b": 5.445, "c": 7.95, "beta": 103.91}, "sites": [["Ba", "4i", 0.0926, 0, 0.4483], ["Ba", "4i", 0.1748, 0, 0.9797], ["Ba", "4i", 0.2858, 0, 0.6577], ["Ba", "4i", 0.4521, 0, 0.1873], ["Ag", "2a", 0, 0, 0], ["Ge", "4i", 0.3135, 0, 0.2695]], "relaxed_in": "r²SCAN", "starting_structure": "a calculated one from the Alexandria database"}, "values": {"mean_charges_e": null}, "ground_state": {"method": "r²SCAN", "program": "our DFT code", "energy_above_hull_meV_per_atom": 51, "magnetic_order": "ferromagnetic", "kind_of_order_is_decided_in_this_method": false}, "notes_on_the_results": {"notes": ["A run for this analysis departs from the ground state's: a moment differs by 0.15 μB. So one of the two isn't converged, or they are in different states. For that reason its figures, which follow, don't count as the crystal's values.", "Bader charges, in e, as each element's mean: Ba +0.76, Ag −1.75 and Ge −2.18.", "Where an element's atoms differ, their charges by site are: Ba1 +0.63, Ba2 +0.95, Ba3 +0.77 and Ba4 +0.70.", "The atoms' regions have mean volumes, in Å³, of: Ba 41.0, Ag 55.5 and Ge 50.6.", "The remaining notes are on the crystal's structure and ground state.", "The magnetic order is undecided, since a rougher run with opposed spins, which are slight within the atomic spheres, ended near or below parallel spins and wasn't followed up."]}, "run_times": {"this_property": ["Our DFT code, r²SCAN single point with Bader charges, 2 runs (11 atoms, 200 k-points, spin-polarised): 2.7 to 3.6 min each on 16 vCPUs (AMD EPYC)."]}}